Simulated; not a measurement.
{"series": "A molecule parts over two of the surface's atoms (the etchant: HBr; the proton's relay: none; the earlier steps: 2 × HBr on one cation; the atoms to which its halves are drawn: a cation and O)", "what_changes": "the surface and its site", "about": "These values are gathered from the members' own records, and the series may have further members that aren't given here. A pair of members is compared in the methods that have both. The methods disagree on it if two put it in opposite orders, each by more than any stated margin, and it's otherwise too close to tell if one is within that margin. Signs are counted likewise. A percentage is null where the mean size is within the margin. Agreement between methods doesn't show that they're right.", "quantities": [{"quantity": "the adsorption energy, in eV", "methods_and_checks": ["Plane-wave PAW DFT on slabs in the DFT code, with no zero-point terms. A learned potential proposed the structures, r²SCAN+rVV10 converged them, and any other method is a single point on those. This sort of step hasn't been checked against measurements. Where 17 saddles from the same search were set against experiments, mostly for small molecules on silicon and metals, r²SCAN+rVV10's energy from the gas was off by 0.38 eV on average (70% of their mean size), and too low in 16. RPBE has no dispersion term, so can put a state that dispersion binds, as it does a large adsorbed molecule, far too high. The methods' agreement is therefore also counted without it."], "members": [{"member": "bare amorphous HfO₂; Hf and O", "note": "Its own record lists a doubt. It's at Hf84, which its earlier steps chose, so other members may be at other sites of the glass.", "HSE06-D3(BJ)": -0.56, "rev-vdW-DF2": -0.44, "RPBE": -0.23, "ωB97M-V": -0.48}, {"member": "bare anatase TiO₂(001); Ti and O", "note": "Its own record lists a doubt. It counts from a form of the surface 1.27 eV below the prepared one. In its path's product the new halogen lies nearer to a second cation, Ti93.", "r²SCAN+rVV10": -0.3, "HSE06-D3(BJ)": -0.33, "rev-vdW-DF2": -0.23, "RPBE": 0.13, "ωB97M-V": -0.29}, {"member": "bare monoclinic HfO₂(001); Hf and O", "note": "Its own record lists a doubt. In its path's product the new halogen also bridges to a second cation, Hf83. ", "r²SCAN+rVV10": -0.33, "HSE06-D3(BJ)": -0.39, "rev-vdW-DF2": -0.26, "RPBE": 0.11, "ωB97M-V": -0.3}]}]}